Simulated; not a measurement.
{"what": "the Cl 2p, Si 2p and O 1s XPS lines at a defect", "defect": "a dangling bond on Si, backed by two Si and one O", "passivant": "Cl", "place": "0.4 Å into the Si from interface 4, the lower (001) face of Si under SiO₂", "stack": "La-doped HfO₂/SiO₂ on Si(001)", "series": ["XPS lines: one dangling bond's passivants (at H117, a dangling bond on Si, backed by two Si and one O) in a stack of La-doped HfO₂/SiO₂ on Si(001), by the passivant"], "model": "The clean cell has 287 atoms and is 10.9 × 10.9 Å in the plane. It repeats 16 Å of Si, 6 Å of amorphous SiO₂, 11 Å of amorphous HfO₂ and 6 Å of amorphous SiO₂, with no vacuum. The cell is a periodic stack of 16 Å of Si(001), at its own r²SCAN lattice in the plane, and 11 Å of amorphous HfO₂, of about 9.0 g/cm³, with 6 Å of amorphous SiO₂ between them on each side. Two La atoms (1.7×10¹⁴ cm⁻²) lie at each interface of the SiO₂ with the HfO₂, as a dipole layer. The channel's two faces have 24 Si–O and 4 Si–H bonds, and 2 Si–Si between their own atoms. The film has just enough oxygen to close every shell. The learned potentials NEP89 and PET-MAD melted the film and cooled it over about 160 ps, with restraints that kept the faces' chosen bonds, the layers and a small dipole, and kept it from crystallising. It was chosen from several such quenches for a clean gap and a weak field in the channel, in r²SCAN. r²SCAN made and undid 24 defects in it, to let it settle, and relaxed its atoms and its period. A real interface has many local structures, and this is only one model.", "method": "XPS binding energies by ΔSCF in VASP 6.6.1, with plane waves to 420 eV and PAW potentials, in the screened hybrid HSE06, the meta-GGA r²SCAN and the GGA PBEsol, each self-consistent. A binding energy is the total energy with one core electron taken from one atom, less the ground state's, with the atoms held. The valence electrons relax about the hole. The hole is spherical and has no spin, and the other core electrons are frozen, so there are no multiplets, spin–orbit splittings, satellites or widths. The structures were relaxed beforehand in our DFT code's HSE06. The runs have the one k-point (¼, ¼, ¼). The electron leaves the cell, and the hole's periodic images are removed by this study's own solution of Komsa and Pasquarello's model, with the layers' calculated optical permittivities. That leaves a lone hole at its nearest interface, with the thick layer on each side going on for ever, and with any layer of under 8.5 Å between them as it is. No layer has free carriers. The defect has the lowest form that a search found near its site, from starts that were built by rule or proposed by learned potentials. It's named as it was built, and its bonds show what it became. Only a few of the added and near atoms have a hole. Most near ones were picked for a bond to an added atom or for the largest change of their potential in our DFT code, so they aren't typical. Each charge has the spin that a search for lower electronic states found in our DFT code, and keeps it with the hole. Of the charges that stayed at the defect, those given are up to three that HSE06 has lowest as the Fermi level crosses the gap of Si, with the one at its top, and the neutral one of a bare O vacancy. None under −4 was tried, and those over +4 only for some impurities and added protons. The defect's own images are removed by that model too, with static permittivities, and its cell is lined up with the clean stack at the far atoms. The PAW files are Cl_GW, H, Hf_sv_GW, La, O and Si_GW. VASP's warning from BRMIX comes once, as a charged cell's run starts from neutral atoms' densities, and is harmless there. Where mixing didn't settle, a run went on by direct minimisation, and any error from FEXCP is that first try's.", "known_errors": "Against measurements, this study's HSE06 values (r²SCAN's at metals) were off on average by 0.32 eV (28.4%) in 55 shifts of atoms at interfaces or defects (with the right sign in 50 of the 51 of 0.3 eV or more), 0.33 eV (12.1%) in 16 shifts between layers (with the right sign in 16 of the 16 of 0.3 eV or more) and 0.42 eV (42% of a typical shift of 1 eV) in 38 lines counted from another element's or from a metal's Fermi level. Our marks are 25% with nine right signs in ten for each of the first two groups, and 0.5 eV for the third. By those, the first misses. Without GeO₂'s values, whose miss led us to change Ge's PAW file, the first group was 0.29 eV (26.6%) off, and the first misses. 49 more measured values have no calculated one. A measured peak's assignment to a bonding is itself often inferred, and some were measured on another shell, as Ga's and Ge's 3d. Of the shifts in the first two groups, Si's 36 were 0.20 eV (10.8%) off; O's 12 were 0.50 eV (32.1%) off. As a test of the frozen core, HSE06's shifts between gas molecules were set against all-electron ΔSCF in PySCF: Cl 2p was, on average over 2 shifts, 0.04 eV (4%) too large; Si 2p was, on average over 5 shifts, 0.26 eV (12%) too large; O 1s was, on average over 15 shifts, 0.02 eV (1%) off. In r²SCAN, a cell of twice the area moved six shifts in three clean stacks by up to 0.04 eV (4% of a shift of 1 eV), and a 4 × 4 mesh of k-points by up to 0.01. A shift between two layers includes this model's interface dipole. Its error can only be judged from the band offsets, which have the functional's own error too. Over this study's defects the size checks average 0.02, 0.03 and 0.07 eV at charges 0, ±1 and ±2 (about 9, 3 and 6% of the initial-state changes), though far-reaching forms have none. At ±3 and ±4, where few have one, the correction for the defect's images averages 0.4 eV (25%). No higher charge has one, so those are the least sure. ", "notes": ["No hole was made on La, as in tests that pulled its empty 4f shell under the filled levels, and didn't converge."], "conventions": "A shift is positive where the binding energy is higher, and counts from a layer's mean line in the clean stack: Si 2p from that of the Si and O 1s from that of the amorphous SiO₂ between interfaces 1 and 2. A mean line is that of the layer's regular inner atoms, with their mean initial state and the mean screening of up to three of them. A shift's initial-state part is that of the core's Kohn–Sham level in the ground state, and its final-state part is the rest, which comes from how the hole is screened. Each binding energy is calculated as a difference from the same line in a gas, and put on an absolute scale by the measured Cl 2p₃/₂ at 207.22 eV in HCl (as given in Jolly, Lawrence Berkeley Laboratory report LBL-2565, 1974, on an old scale that is probably about 0.2 eV low), Si 2p at 107.3 eV in SiH₄ (as given in Ozaki, arXiv:1607.05544, 2016) and O 1s at 539.9 eV in H₂O (as given in Huang, J. Chem. Theory Comput., 20, 7990, 2024). A shift uses no measured value. The valence edge of Si is its bulk's, at the layer's middle in the clean stack, in each functional's own bands, and a crystal's includes spin–orbit coupling. Its distance from this cell's last filled level is our DFT code's, with r²SCAN's for PBEsol. A measurement from the Fermi level is higher by that level's height over the edge. An IAO charge is an atom's charge in our DFT code's intrinsic atomic orbitals, in HSE06, without the hole. Atoms keep their numbers in the clean stack. A depth counts from the plane that divides two layers, which an interface's own atoms can lie on either side of. Interface 1 is the upper (001) face of Si under SiO₂. Interface 2 is the first interface of SiO₂ with HfO₂. Interface 3 is the second interface of SiO₂ with HfO₂. Interface 4 is the lower (001) face of Si under SiO₂. Added atoms follow the last. A change is an atom's binding energy with the defect, less its own in the clean stack. Places in Å count from the defect's centre, with z across the layers.", "mean_lines_of_the_clean_stack": [{"line": "Si 2p", "layer": "Si", "inner_atoms": 64, "of_which_a_hole_counts_in_the_mean": 1, "shift_eV": "the zero", "Si 2p binding energy from the valence edge of Si, eV": {"HSE06": 99.15, "r²SCAN": 99.28, "PBEsol": 99.59}, "standard_deviation_of_their_initial_state_shifts_in_PBEsol_eV": 0.07, "slope_of_the_layer's_initial_state_shifts_along_z_in_PBEsol_eV_per_nm": 0.04, "part of the line that is screening by the other layers, in the continuum model, eV": 0.02}, {"line": "Si 2p", "layer": "amorphous SiO₂ between interfaces 1 and 2", "inner_atoms": 10, "of_which_a_hole_counts_in_the_mean": 3, "shift_eV": {"HSE06": 3.79, "r²SCAN": 3.88, "PBEsol": 3.49}, "Si 2p binding energy from the valence edge of Si, eV": {"HSE06": 102.93, "r²SCAN": 103.16, "PBEsol": 103.09}, "standard_deviation_of_their_initial_state_shifts_in_PBEsol_eV": 0.25, "slope_of_the_layer's_initial_state_shifts_along_z_in_PBEsol_eV_per_nm": 0.08, "part of the line that is screening by the other layers, in the continuum model, eV": -0.59}, {"line": "O 1s", "layer": "amorphous SiO₂ between interfaces 1 and 2", "inner_atoms": 15, "of_which_a_hole_counts_in_the_mean": 3, "shift_eV": "the zero", "O 1s binding energy from the valence edge of Si, eV": {"HSE06": 532.13, "r²SCAN": 532.43, "PBEsol": 532.57}, "standard_deviation_of_their_initial_state_shifts_in_PBEsol_eV": 0.16, "slope_of_the_layer's_initial_state_shifts_along_z_in_PBEsol_eV_per_nm": 0.08, "part of the line that is screening by the other layers, in the continuum model, eV": -0.53}, {"line": "O 1s", "layer": "amorphous HfO₂", "inner_atoms": 26, "of_which_a_hole_counts_in_the_mean": 3, "shift_eV": {"HSE06": -2.17, "r²SCAN": -2.19, "PBEsol": -2.09}, "O 1s binding energy from the valence edge of Si, eV": {"HSE06": 529.96, "r²SCAN": 530.24, "PBEsol": 530.49}, "standard_deviation_of_their_initial_state_shifts_in_PBEsol_eV": 0.27, "slope_of_the_layer's_initial_state_shifts_along_z_in_PBEsol_eV_per_nm": 0.19, "part of the line that is screening by the other layers, in the continuum model, eV": 0.0}, {"line": "Si 2p", "layer": "amorphous SiO₂ between interfaces 3 and 4", "inner_atoms": 10, "of_which_a_hole_counts_in_the_mean": 3, "shift_eV": {"HSE06": 3.65, "r²SCAN": 3.74, "PBEsol": 3.37}, "Si 2p binding energy from the valence edge of Si, eV": {"HSE06": 102.8, "r²SCAN": 103.03, "PBEsol": 102.96}, "standard_deviation_of_their_initial_state_shifts_in_PBEsol_eV": 0.31, "slope_of_the_layer's_initial_state_shifts_along_z_in_PBEsol_eV_per_nm": -0.04, "part of the line that is screening by the other layers, in the continuum model, eV": -0.53}, {"line": "O 1s", "layer": "amorphous SiO₂ between interfaces 3 and 4", "inner_atoms": 14, "of_which_a_hole_counts_in_the_mean": 3, "shift_eV": {"HSE06": -0.21, "r²SCAN": -0.22, "PBEsol": -0.2}, "O 1s binding energy from the valence edge of Si, eV": {"HSE06": 531.92, "r²SCAN": 532.21, "PBEsol": 532.37}, "standard_deviation_of_their_initial_state_shifts_in_PBEsol_eV": 0.18, "slope_of_the_layer's_initial_state_shifts_along_z_in_PBEsol_eV_per_nm": -0.04, "part of the line that is screening by the other layers, in the continuum model, eV": -0.53}], "the_same_atoms_in_the_clean_stack": [{"atom": "Si7", "place": "0.4 Å into the Si from interface 4", "bonds_angstrom": {"H117": 1.485, "O110": 1.655, "Si16": 2.367, "Si15": 2.369}, "iao_charge": 0.69, "Si 2p shift, eV": {"HSE06": 1.14, "r²SCAN": 1.18, "PBEsol": 1.02}, "parts_of_PBEsol's_shift_eV": {"initial_state": 0.43, "final_state": 0.59}}, {"atom": "O110", "place": "0.1 Å into the amorphous SiO₂ from interface 4", "bonds_angstrom": {"Si2": 1.642, "Si7": 1.655}, "bond_angles_degrees": [140], "iao_charge": -0.89, "O 1s shift, eV": {"HSE06": -1.24, "r²SCAN": -1.22, "PBEsol": -1.18}, "parts_of_PBEsol's_shift_eV": {"initial_state": -0.13, "final_state": -1.05}}], "with_the_defect": [{"charge": "0", "net_spin_moment_mu_B": 0, "Fermi levels at which our DFT code's HSE06 has it lowest of the charges that stayed at the defect, in eV over the valence edge of Si where that layer comes nearest, in a gap of 1.13 eV": [0.0, 1.13], "place": "0.4 Å into the amorphous SiO₂ from interface 4", "new_bonds_angstrom": {"Si7–Cl288": 2.05}, "atoms_with_a_hole": [{"atom": "Cl288", "which": "added", "place": "1.3 Å into the amorphous SiO₂ from interface 4", "bonds_angstrom": {"Si7": 2.045}, "iao_charge": -0.28, "Cl 2p₃/₂ binding energy from the valence edge of Si, eV": {"HSE06": 198.56, "r²SCAN": 198.84, "PBEsol": 198.95}}, {"atom": "Si7", "which": "bonded to the added Cl", "place": "0.5 Å into the Si from interface 4", "bonds_angstrom": {"O110": 1.64, "Cl288": 2.045, "Si16": 2.356, "Si15": 2.366}, "iao_charge": 0.86, "Si 2p shift, eV": {"HSE06": 1.78, "r²SCAN": 1.81, "PBEsol": 1.6}, "parts_of_PBEsol's_shift_eV": {"initial_state": 1.05, "final_state": 0.55}, "change_eV": {"HSE06": 0.65, "r²SCAN": 0.63, "PBEsol": 0.58}, "parts_of_PBEsol's_change_eV": {"initial_state": 0.61, "final_state": -0.03}}, {"atom": "O110", "which": "2.1 Å from the defect's centre", "place": "at interface 4", "bonds_angstrom": {"Si7": 1.64, "Si2": 1.643}, "bond_angles_degrees": [142], "iao_charge": -0.89, "O 1s shift, eV": {"HSE06": -1.18, "r²SCAN": -1.16, "PBEsol": -1.13}, "parts_of_PBEsol's_shift_eV": {"initial_state": -0.07, "final_state": -1.06}, "change_eV": {"HSE06": 0.06, "r²SCAN": 0.06, "PBEsol": 0.05}, "parts_of_PBEsol's_change_eV": {"initial_state": 0.06, "final_state": -0.01}}], "near_atoms_angstrom": {"Cl288": [0.44, 0.31, -0.87], "Si7": [-0.44, -0.31, 0.87], "O110": [-1.56, -1.42, 0.42], "Si16": [1.18, -1.38, 2.21], "Si15": [-1.54, 1.46, 2.0], "Si2": [-2.58, -2.54, 1.04], "O116": [3.09, -2.19, -0.34], "O118": [2.46, 2.87, -0.52], "Si6": [2.41, -2.9, 0.94], "O143": [0.81, 2.8, -2.69], "O254": [-1.09, 1.45, -3.79], "Si24": [2.6, 0.01, 3.47], "Si223": [1.64, 3.72, -1.65], "Si23": [-0.12, 2.73, 3.43], "Si21": [-0.13, -2.83, 3.53], "Si20": [-2.77, 0.11, 3.59], "O148": [3.88, -0.95, -2.53], "Si183": [-0.13, 2.75, -4.02], "Si12": [-4.1, -1.34, 2.35]}, "PBEsol's initial-state changes of the near atoms' lines, with no hole, eV": {"Si7 2p": 0.61, "O110 1s": 0.06, "Si16 2p": 0.01, "Si15 2p": 0.05, "Si2 2p": 0.01, "O116 1s": -0.01, "O118 1s": -0.04, "Si6 2p": 0.02, "O143 1s": -0.03, "O254 1s": -0.02, "Si24 2p": 0.02, "Si223 2p": 0.0, "Si23 2p": 0.02, "Si21 2p": 0.01, "Si20 2p": 0.02, "O148 1s": -0.01, "Si183 2p": -0.02, "Si12 2p": 0.0}}], "agreement_of_the_functionals_on_the_changes": {"margin": 0.1, "all methods": {"on_each_atom's_sign": {"agree": 1, "disagree": 0, "too_close_to_tell": 1}, "on_each_pair's_order": {"agree": 1, "disagree": 0}}, "r²SCAN against HSE06": {"on_each_atom's_sign": {"agree": 1, "disagree": 0, "too_close_to_tell": 1}, "on_each_pair's_order": {"agree": 1, "disagree": 0}, "mean_difference": -0.01, "mean_absolute_difference_as_percent_of_the_mean_size": 2.8, "mean_absolute_difference_in_changes_between_atoms_as_percent_of_their_mean_size": 3.4}, "PBEsol against HSE06": {"on_each_atom's_sign": {"agree": 1, "disagree": 0, "too_close_to_tell": 1}, "on_each_pair's_order": {"agree": 1, "disagree": 0}, "mean_difference": -0.04, "mean_absolute_difference_as_percent_of_the_mean_size": 11.3, "mean_absolute_difference_in_changes_between_atoms_as_percent_of_their_mean_size": 10.2}}, "median minutes for one hole on 32 CPUs, with each functional starting from the last one's orbitals": {"PBEsol": 38.2, "r²SCAN": 13.9, "HSE06": 69.0}, "run_times": ["single points of the ground state in VASP, in PBEsol, then r²SCAN, then HSE06, 2 runs (287 atoms): 7,463 to 8,296 s each on 32 vCPUs (AMD EPYC).", "single points with a core hole in VASP, in PBEsol, then r²SCAN, then HSE06, 21 runs (287 atoms): 4,664 to 11,647 s each on 32 vCPUs (AMD EPYC, Intel Xeon)."]}